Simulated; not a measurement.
{"formula": "K3MgMn2Cl9", "space_group": "P-3m1", "property": "Bader charges", "method": {"name": "r²SCAN+U+rVV10 (U = 1.7 eV on Mn), with Bader's analysis of the density", "program": "our DFT code", "known_error": "In our tests on over 100 crystals, our DFT code's and VASP's mean charges of an element differed by 0.01 e in the median, and by about 0.3 e at most, in perchlorates, where our DFT code's match a calculation with all the electrons."}, "notes": ["A Bader charge is not an oxidation state: in a salt it's usually smaller, and in an alloy it also counts how the atoms share the space.", "Our own script averages the atoms' charges, and gives any maximum of the density on a bond between two like atoms of a non-metal or metalloid to those atoms.", "The remaining notes are on the crystal's structure and ground state.", "In our tests on five chlorides and bromides, the gap in r²SCAN with a U was up to 1.5 eV too narrow.", "r²SCAN+U+rVV10 can choose the wrong magnetic order, or give one to a crystal that really has none."], "structure": {"cell": {"a": 7.038, "c": 8.62}, "sites": [["K", "1a", 0, 0, 0], ["K", "2d", "1/3", "2/3", 0.3336], ["Mg", "1b", 0, 0, 0.5], ["Mn", "2d", "1/3", "2/3", 0.8319], ["Cl", "3e", 0.5, 0, 0], ["Cl", "6i", 0.1655, 0.8345, 0.6652]], "relaxed_in": "r²SCAN+U+rVV10 (U = 1.7 eV on Mn)", "starting_structure": "a calculated one from the Alexandria database"}, "values": {"mean_charges_e": {"K": 0.9, "Mg": 1.74, "Mn": 1.47, "Cl": -0.82}, "mean_basin_volumes_Å3": {"K": 22.5, "Mg": 5.3, "Mn": 10.7, "Cl": 30.6}}, "ground_state": {"method": "r²SCAN+U+rVV10", "program": "our DFT code", "energy_above_hull_meV_per_atom": 29, "magnetic_order": "antiferromagnetic"}, "run_times": {"this_property": ["Our DFT code, r²SCAN+U+rVV10 single point with Bader charges (15 atoms, 135 k-points, spin-polarised): 34 s on 16 vCPUs (Intel Xeon)."]}}